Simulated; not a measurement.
{"formula": "CrRh2Al8", "space_group": "Immm", "property": "magnetic moments under pressure", "method": {"name": "r²SCAN, from cells of slightly less and more volume with the shape and atoms relaxed, at 0 K", "program": "dft", "known_error": "In our tests of r²SCAN on three strongly magnetic metals, the net moment's fall with pressure was within 12% of the measured one in two of them, but three times too small in YFe₂, and in 29 crystals whose d ln m/d ln V was 1 or more, another meta-GGA found no magnetic order in half, and typically differed by a factor of two in the rest."}, "notes": ["The remaining notes are on the crystal's structure and ground state.", "r²SCAN puts the magnetic metals Cr, Fe and Co too low in energy beside many of their compounds, so one that has been made can seem unstable, most of all where that element is among its competing phases.", "r²SCAN can give a metal moments that are too large, or that the real one lacks, and can choose the wrong order."], "values": {"log_moment_slope_with_log_volume": 8.12, "hydrostatic_bulk_modulus_GPa": 125}, "structure": {"cell": {"a": 4.004, "b": 7.384, "c": 10.94}, "sites": [["Cr", "2a", 0, 0, 0], ["Rh", "4i", 0, 0, 0.2991], ["Al", "4h", 0, 0.1904, 0.5], ["Al", "4j", 0.5, 0, 0.1449], ["Al", "8l", 0, 0.2767, 0.1585]], "relaxed_in": "r²SCAN", "starting_structure": "a calculated one from the Alexandria database"}, "ground_state": {"method": "r²SCAN", "program": "dft", "energy_above_hull_meV_per_atom": 37, "magnetic_order": "antiferromagnetic"}, "notes_on_the_results": {"notes": ["With 2% less and more volume (steps of 0.02 in ln V), and the shape and atoms relaxed, in the same magnetic order, the pressure changes by +2.70 and −2.30 GPa, which is a bulk modulus of 125 GPa. Each 1% of volume changes a by 0.18%, b by 0.36% and c by 0.46%.", "The integral of the spin density's size, which is 0.20 μB per atom, changes by −14.19% when squeezed and by +18.29% when stretched, so d ln m/d ln V is 8.12."]}, "run_times": {"this_property": ["r²SCAN relaxation in a fixed cell, 8 runs (22 atoms, 270 k-points, spin-polarised): from 25 s (1 step) to 43 s (4 steps) on 16 vCPUs (AMD EPYC), summing to 4.4 min."]}}